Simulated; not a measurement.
{"formula": "Ni12Al3As", "space_group": "P4/mmm", "property": "Bader charges", "method": {"name": "r²SCAN, with Bader's analysis of the density", "program": "our DFT code", "known_error": "In our tests on over 100 crystals, our DFT code's and VASP's mean charges of an element differed by 0.01 e in the median, and by about 0.3 e at most, in perchlorates, where our DFT code's match a calculation with all the electrons."}, "notes": ["Sites are numbered by element in the order of the structure's list, and are given only where an element's atoms differ by 0.05 e or more.", "A Bader charge is not an oxidation state: in a salt it's usually smaller, and in an alloy it also counts how the atoms share the space.", "Our own script averages the atoms' charges, and gives any maximum of the density on a bond between two like atoms of a non-metal or metalloid to those atoms.", "Electrons between the atoms, as in an electride, count as an atom's unless the density has a maximum there."], "caution": "The crystal's structure or ground state is in some doubt; see the notes after the results.", "values": {"mean_charges_e": {"Ni": -0.5, "Al": 2.05, "As": -0.16}, "charges_of_unlike_sites_e": {"Ni1": -0.69, "Ni2": 0.02, "Ni3": -0.66, "Ni4": -0.7, "Ni5": -0.31}, "mean_basin_volumes_Å3": {"Ni": 12.3, "Al": 5.0, "As": 13.8}}, "structure": {"cell": {"a": 3.523, "c": 14.185}, "sites": [["Ni", "1a", 0, 0, 0], ["Ni", "1b", 0, 0, 0.5], ["Ni", "2g", 0, 0, 0.2501], ["Ni", "4i", 0, 0.5, 0.1243], ["Ni", "4i", 0, 0.5, 0.3741], ["Al", "1c", 0.5, 0.5, 0], ["Al", "2h", 0.5, 0.5, 0.2473], ["As", "1d", 0.5, 0.5, 0.5]], "relaxed_in": "r²SCAN", "starting_structure": "a calculated one from the Alexandria database"}, "ground_state": {"method": "r²SCAN", "program": "our DFT code", "energy_above_hull_meV_per_atom": 13, "magnetic_order": "antiferromagnetic", "kind_of_order_is_decided_in_this_method": false}, "notes_on_the_results": {"notes": ["The remaining notes are on the crystal's structure and ground state.", "The magnetic order is undecided, since the lowest states are too close to rank with confidence. DFT often gives a metal weak moments that the real one lacks, so this one's may not be real."]}, "run_times": {"this_property": ["Our DFT code, r²SCAN single point with Bader charges (32 atoms, 784 k-points, spin-polarised): 4.1 min on 16 vCPUs (AMD EPYC)."]}}